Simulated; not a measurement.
{"material": "amorphous Dy₀.₆Al₀.₄O₁.₅ on InP", "family": "amorphous insulators on silicon, germanium and other cubic channels", "design": {"channel": "InP", "host": "Dy", "guest": "Al", "share": 0.4, "nitrogen": 0}, "what": "one periodic stack of amorphous Dy₀.₆Al₀.₄O₁.₅ and InP(001), with two interfaces", "formula": "Al24Dy36In48O102P40", "method": "A stack is periodic, with two abrupt interfaces on InP(001), and has no native oxide, interlayer, hydrogen or fixed charge. Both of the channel's faces end in In. The insulator has just enough extra anions to take the electrons of the faces' cut bonds. The insulator was melted and quenched between the faces by the learned potential PET-MAD, with every mass set to 25 u, under restraints that keep the channel whole, its back bonds free of anions, the anions apart and the film unpolarised. Then r²SCAN relaxed it for up to about eight steps at one k-point, with the channel's inner planes held, and lined up the two sides by the potentials at their atoms. The insulator's edges are medians over 6 cells of the glass alone, which PET-MAD quenched and r²SCAN relaxed. They are from PBE0 with 1/ε∞ of exact exchange, in one snapshot of PET-MAD's zero-point and 300 K vibrations. The channel's edges are HSE06's at r²SCAN's lattice, with the valence edge raised as spin–orbit coupling raises r²SCAN's. The code is our DFT code, but for the channel's lattice and spin–orbit shift and the glass's ε∞, which are VASP's.", "check_against_measurements": {"summary": "This method failed its check, against internal photoemission from one group on 12 channels and photoemission from seven groups on silicon. Between channels, a change in the insulator's conduction edge over the channel's valence edge was 0.68 eV off (root mean square), where 0.5 was allowed and predicting no change gives 0.70. A change of insulator was 0.69 eV off for electrons, against 0.64, and 0.87 for holes, against 0.92. Without silica, both were about twice as far off as predicting no change. Against internal photoemission, the conduction edges of insulators other than silica lay 0.5 eV too low on silicon, on average, and 0.5 eV too high on germanium. Barriers for holes were 0.7 eV too high on average, and Al₂O₃'s and HfO₂'s on silicon 0.9 to 2.3 eV too high. Nine of the alloy channels weren't compared, SiGe among them. The channel's gap, which the barrier for electrons subtracts, is unchecked, as are the density, the permittivity and the bonds.", "properties": {}}, "known_limit": "Where our DFT code holds a lanthanide's 4f shell in the core, it uses pslibrary's PAW files with an added f projector. That projector was set by agreement with VASP, so a repeat in VASP isn't wholly independent.", "caveats": ["The potential feels no long-range field, and it sets where the ions near the interface end up, and so the interface's dipole. Melting eight pairs again in r²SCAN moved their mean barriers by up to 0.7 eV, and the standard errors leave that out.", "A stack has a gap if r²SCAN gives it over 0.3 eV at its one k-point. The others are averaged in, and the mean is unsound if they are the majority.", "The learned potential treated Dy as Y. DFT has Dy with its 4f shell in the core, so the edges leave out any 4f levels.", "By our own rule, a cell is partly crystallised if its cations' strongest Bragg peak is over half a perfect crystal's. Glassy ones have 0.15 to 0.4 of it, and some lie between.", "The hybrid's gaps of these glasses can miss those of real films by about 2 eV either way. Silica's is 9.9 eV against a measured 8.9 (Afanas'ev and Stesmans, 2000)."], "this_stack": {"electron_barrier_ev": 2.493, "hole_barrier_ev": 2.439, "r2scan_gap_at_one_k_point_ev": 1.57}, "mean_of_all_stacks": {"electron_barrier_ev": 2.722, "hole_barrier_ev": 2.208, "percent_with_a_gap": 100.0}, "partly_crystallised": false, "strongest_bragg_peak_of_the_cations": 0.224, "mean_atom_of_the_channel_faces": {"bonds_to_insulator_anions": 2.25, "bonds_to_insulator_cations": 0.125, "bonds_along_the_face": 0.0, "share_with_under_four_bonds": 0.0}, "largest_force_left_ev_angstrom": 0.322, "quench_ps": 14.1, "structure_from_learned_potential": {"lattice_angstrom": [[11.81, 0.0, 0.0], [0.0, 11.81, 0.0], [0.0, 0.0, 32.995]], "sites_fractional": [["In", 0.0559, 0.9309, 0.4566], ["In", 0.2259, 0.2305, 0.4451], ["In", 0.9862, 0.4919, 0.439], ["In", 0.2472, 0.6901, 0.454], ["In", 0.5319, 0.0535, 0.4426], ["In", 0.7727, 0.2571, 0.4414], ["In", 0.5288, 0.507, 0.4475], ["In", 0.7467, 0.7709, 0.4538], ["P", 0.1219, 0.3683, 0.401], ["P", 0.377, 0.1381, 0.3997], ["P", 0.1549, 0.8444, 0.3986], ["P", 0.3882, 0.6152, 0.4038], ["P", 0.6363, 0.3783, 0.4005], ["P", 0.8982, 0.1101, 0.4084], ["P", 0.6256, 0.8885, 0.4059], ["P", 0.8679, 0.6405, 0.404], ["In", 0.9929, 0.2402, 0.3575], ["In", 0.2522, 0.9999, 0.3581], ["In", 0.0012, 0.7522, 0.3575], ["In", 0.2529, 0.4995, 0.3579], ["In", 0.5063, 0.2589, 0.3561], ["In", 0.7609, 0.0082, 0.3598], ["In", 0.5017, 0.7558, 0.3592], ["In", 0.755, 0.5084, 0.3571], ["P", 0.125, 0.125, 0.3132], ["P", 0.375, 0.375, 0.3132], ["P", 0.125, 0.625, 0.3132], ["P", 0.375, 0.875, 0.3132], ["P", 0.625, 0.125, 0.3132], ["P", 0.875, 0.375, 0.3132], ["P", 0.625, 0.625, 0.3132], ["P", 0.875, 0.875, 0.3132], ["In", 0.0, 0.0, 0.2684], ["In", 0.25, 0.25, 0.2684], ["In", 0.0, 0.5, 0.2684], ["In", 0.25, 0.75, 0.2684], ["In", 0.5, 0.0, 0.2684], ["In", 0.75, 0.25, 0.2684], ["In", 0.5, 0.5, 0.2684], ["In", 0.75, 0.75, 0.2684], ["P", 0.125, 0.375, 0.2237], ["P", 0.375, 0.125, 0.2237], ["P", 0.125, 0.875, 0.2237], ["P", 0.375, 0.625, 0.2237], ["P", 0.625, 0.375, 0.2237], ["P", 0.875, 0.125, 0.2237], ["P", 0.625, 0.875, 0.2237], ["P", 0.875, 0.625, 0.2237], ["In", 0.0, 0.25, 0.179], ["In", 0.25, 0.0, 0.179], ["In", 0.0, 0.75, 0.179], ["In", 0.25, 0.5, 0.179], ["In", 0.5, 0.25, 0.179], ["In", 0.75, 0.0, 0.179], ["In", 0.5, 0.75, 0.179], ["In", 0.75, 0.5, 0.179], ["P", 0.125, 0.125, 0.1342], ["P", 0.375, 0.375, 0.1342], ["P", 0.125, 0.625, 0.1342], ["P", 0.375, 0.875, 0.1342], ["P", 0.625, 0.125, 0.1342], ["P", 0.875, 0.375, 0.1342], ["P", 0.625, 0.625, 0.1342], ["P", 0.875, 0.875, 0.1342], ["In", 0.992, 0.0109, 0.0889], ["In", 0.2402, 0.2591, 0.0873], ["In", 0.0037, 0.4978, 0.0885], ["In", 0.2438, 0.7559, 0.0894], ["In", 0.4915, 0.0113, 0.0898], ["In", 0.7462, 0.2576, 0.0868], ["In", 0.5047, 0.4998, 0.0892], ["In", 0.7408, 0.755, 0.0909], ["P", 0.1237, 0.3854, 0.0367], ["P", 0.3705, 0.14, 0.0413], ["P", 0.1249, 0.8891, 0.0464], ["P", 0.3847, 0.6364, 0.0474], ["P", 0.6238, 0.3869, 0.0388], ["P", 0.8834, 0.1472, 0.0422], ["P", 0.6208, 0.8868, 0.0462], ["P", 0.8657, 0.6244, 0.0472], ["In", 0.0021, 0.2659, 0.9797], ["In", 0.2573, 0.0125, 0.9931], ["In", 0.9647, 0.7822, 0.0128], ["In", 0.2791, 0.5099, 0.0001], ["In", 0.4672, 0.2873, 0.9946], ["In", 0.7491, 0.0142, 0.0052], ["In", 0.4761, 0.7876, 0.0025], ["In", 0.7819, 0.4922, 0.9941], ["Dy", 0.5619, 0.6853, 0.5333], ["O", 0.0478, 0.9355, 0.6835], ["Dy", 0.8334, 0.569, 0.7402], ["O", 0.4768, 0.5283, 0.5688], ["O", 0.1227, 0.9783, 0.9502], ["O", 0.8172, 0.8808, 0.7744], ["Al", 0.2915, 0.0666, 0.5031], ["O", 0.664, 0.0665, 0.9544], ["Al", 0.2612, 0.0374, 0.5885], ["O", 0.2864, 0.2223, 0.5083], ["O", 0.1418, 0.7916, 0.4944], ["Dy", 0.719, 0.5514, 0.8812], ["Dy", 0.1256, 0.5437, 0.6082], ["O", 0.1416, 0.6588, 0.5587], ["O", 0.5613, 0.2786, 0.9433], ["O", 0.6173, 0.7378, 0.6631], ["O", 0.3356, 0.564, 0.8586], ["Dy", 0.6893, 0.3556, 0.6861], ["O", 0.541, 0.1276, 0.8717], ["Dy", 0.047, 0.1634, 0.625], ["Dy", 0.3093, 0.2296, 0.7228], ["Al", 0.0975, 0.0472, 0.7132], ["Al", 0.9382, 0.6443, 0.9192], ["Al", 0.9724, 0.9852, 0.9469], ["Dy", 0.8595, 0.8112, 0.5383], ["Al", 0.286, 0.6958, 0.6577], ["Dy", 0.42, 0.6874, 0.9067], ["Dy", 0.1164, 0.0985, 0.8027], ["Dy", 0.1312, 0.6026, 0.7359], ["O", 0.6036, 0.155, 0.5667], ["O", 0.4896, 0.3434, 0.8225], ["O", 0.64, 0.9449, 0.6077], ["Dy", 0.4304, 0.1619, 0.815], ["O", 0.0895, 0.183, 0.69], ["O", 0.6409, 0.651, 0.7406], ["Al", 0.3164, 0.6496, 0.8146], ["O", 0.4966, 0.511, 0.693], ["O", 0.8517, 0.8342, 0.6029], ["O", 0.9327, 0.0263, 0.8282], ["Dy", 0.812, 0.4855, 0.5257], ["O", 0.3154, 0.6592, 0.7117], ["O", 0.8613, 0.3679, 0.5725], ["O", 0.4602, 0.8282, 0.5407], ["Dy", 0.8283, 0.0748, 0.7743], ["O", 0.1147, 0.5739, 0.4726], ["Al", 0.924, 0.4086, 0.6189], ["O", 0.2599, 0.7964, 0.888], ["Al", 0.3102, 0.8911, 0.8517], ["O", 0.3023, 0.4238, 0.7414], ["Al", 0.5805, 0.6368, 0.7896], ["O", 0.9933, 0.4846, 0.7189], ["O", 0.007, 0.0232, 0.7539], ["O", 0.7007, 0.5928, 0.5728], ["O", 0.3519, 0.6419, 0.5107], ["O", 0.0618, 0.353, 0.6178], ["O", 0.9376, 0.5556, 0.6196], ["O", 0.7288, 0.5362, 0.6767], ["O", 0.443, 0.0601, 0.4988], ["O", 0.6335, 0.1771, 0.4708], ["O", 0.2747, 0.5443, 0.6454], ["O", 0.1315, 0.3033, 0.938], ["O", 0.7692, 0.3901, 0.7453], ["Dy", 0.4929, 0.3753, 0.8927], ["Dy", 0.216, 0.1664, 0.9035], ["Dy", 0.2018, 0.4545, 0.9072], ["O", 0.4057, 0.0167, 0.5996], ["O", 0.4125, 0.2853, 0.5771], ["Dy", 0.5577, 0.975, 0.5506], ["Al", 0.5108, 0.0335, 0.7345], ["O", 0.8652, 0.3931, 0.4709], ["Al", 0.9317, 0.0925, 0.8788], ["O", 0.5934, 0.7687, 0.8102], ["O", 0.4332, 0.5941, 0.7806], ["O", 0.7766, 0.9558, 0.6749], ["Dy", 0.3098, 0.8589, 0.7416], ["O", 0.1938, 0.582, 0.7966], ["O", 0.6759, 0.5469, 0.8138], ["O", 0.4552, 0.894, 0.8671], ["O", 0.1203, 0.4079, 0.8419], ["O", 0.877, 0.6865, 0.8702], ["Al", 0.0039, 0.316, 0.8326], ["O", 0.2525, 0.9731, 0.5408], ["Dy", 0.0138, 0.5679, 0.8334], ["Dy", 0.6862, 0.8392, 0.7246], ["O", 0.4818, 0.9891, 0.7894], ["Al", 0.7861, 0.9584, 0.6218], ["O", 0.0446, 0.1901, 0.8623], ["O", 0.6617, 0.0317, 0.7347], ["O", 0.548, 0.5587, 0.9011], ["O", 0.6937, 0.1748, 0.8053], ["O", 0.2893, 0.8558, 0.6742], ["O", 0.0049, 0.7359, 0.9532], ["O", 0.2703, 0.6129, 0.9458], ["Dy", 0.7475, 0.2333, 0.5961], ["Dy", 0.1814, 0.786, 0.9446], ["O", 0.8291, 0.1716, 0.7162], ["O", 0.3645, 0.4005, 0.9613], ["O", 0.4966, 0.8736, 0.7209], ["O", 0.2533, 0.4347, 0.5582], ["O", 0.3187, 0.8498, 0.9833], ["Dy", 0.4887, 0.1644, 0.6295], ["O", 0.3807, 0.2818, 0.6638], ["Dy", 0.5084, 0.0021, 0.9229], ["Dy", 0.295, 0.4029, 0.8122], ["Dy", 0.4082, 0.4314, 0.6303], ["O", 0.6428, 0.6189, 0.4774], ["O", 0.8931, 0.4194, 0.8323], ["Dy", 0.6945, 0.3593, 0.8103], ["O", 0.1407, 0.7837, 0.7409], ["O", 0.6894, 0.8263, 0.5177], ["O", 0.8881, 0.9203, 0.9841], ["Al", 0.1493, 0.8697, 0.6536], ["O", 0.8161, 0.5771, 0.9393], ["O", 0.436, 0.4221, 0.4933], ["Dy", 0.9685, 0.835, 0.7369], ["O", 0.9644, 0.6593, 0.7759], ["O", 0.2305, 0.0425, 0.7378], ["Dy", 0.2875, 0.7842, 0.5549], ["O", 0.3162, 0.7976, 0.8085], ["O", 0.6039, 0.3849, 0.622], ["O", 0.9242, 0.6455, 0.52], ["O", 0.1368, 0.7207, 0.646], ["O", 0.312, 0.3085, 0.8777], ["Al", 0.7295, 0.0884, 0.6914], ["O", 0.3466, 0.0801, 0.9405], ["O", 0.463, 0.1747, 0.7487], ["O", 0.2601, 0.2283, 0.7917], ["O", 0.6809, 0.9569, 0.8454], ["O", 0.997, 0.2469, 0.7844], ["O", 0.6641, 0.1812, 0.6566], ["O", 0.9425, 0.1321, 0.9382], ["O", 0.2028, 0.177, 0.5853], ["O", 0.2522, 0.0293, 0.8464], ["Dy", 0.9547, 0.305, 0.7219], ["O", 0.684, 0.3706, 0.8795], ["Al", 0.273, 0.2854, 0.5584], ["O", 0.6538, 0.3831, 0.5377], ["Al", 0.6134, 0.4699, 0.5787], ["Al", 0.6759, 0.1059, 0.8514], ["O", 0.9004, 0.8767, 0.4789], ["O", 0.3671, 0.7444, 0.6148], ["O", 0.9312, 0.9463, 0.8976], ["Al", 0.0722, 0.6633, 0.5127], ["O", 0.5201, 0.811, 0.9427], ["O", 0.8644, 0.0866, 0.6068], ["Dy", 0.5205, 0.2585, 0.5193], ["Dy", 0.8435, 0.8635, 0.8439], ["Al", 0.6061, 0.612, 0.6904], ["O", 0.1817, 0.0639, 0.4661], ["O", 0.4722, 0.0509, 0.6807], ["Dy", 0.8068, 0.6768, 0.6382], ["Al", 0.55, 0.9003, 0.8253], ["O", 0.8473, 0.7297, 0.7012], ["O", 0.1537, 0.9787, 0.617], ["O", 0.7945, 0.151, 0.878], ["Dy", 0.7354, 0.2366, 0.9322], ["O", 0.8499, 0.3269, 0.6543], ["Dy", 0.4764, 0.8804, 0.6499], ["Al", 0.3897, 0.5396, 0.7302], ["O", 0.8477, 0.3465, 0.9686], ["O", 0.0536, 0.5674, 0.8993], ["Al", 0.3656, 0.5035, 0.5313]]}, "structure_after_r2scan": {"lattice_angstrom": [[11.81, 0.0, 0.0], [0.0, 11.81, 0.0], [0.0, 0.0, 32.995]], "sites_fractional": [["In", 0.0773, 0.9168, 0.4677], ["In", 0.2301, 0.2261, 0.4478], ["In", 0.982, 0.4828, 0.4416], ["In", 0.2514, 0.6657, 0.4593], ["In", 0.5321, 0.0472, 0.4425], ["In", 0.7696, 0.2494, 0.4424], ["In", 0.512, 0.4805, 0.4484], ["In", 0.7046, 0.7338, 0.4536], ["P", 0.1201, 0.3613, 0.4026], ["P", 0.3768, 0.1351, 0.4003], ["P", 0.1536, 0.8374, 0.4032], ["P", 0.3849, 0.6054, 0.4049], ["P", 0.6352, 0.3711, 0.4006], ["P", 0.8951, 0.1048, 0.4091], ["P", 0.6212, 0.8799, 0.4056], ["P", 0.8635, 0.6357, 0.4075], ["In", 0.989, 0.2356, 0.3582], ["In", 0.2461, 0.9936, 0.3603], ["In", 0.9993, 0.7523, 0.36], ["In", 0.2477, 0.4949, 0.3583], ["In", 0.5038, 0.2552, 0.356], ["In", 0.7595, 0.0056, 0.3602], ["In", 0.4967, 0.751, 0.359], ["In", 0.753, 0.506, 0.358], ["P", 0.125, 0.125, 0.3132], ["P", 0.375, 0.375, 0.3132], ["P", 0.125, 0.625, 0.3132], ["P", 0.375, 0.875, 0.3132], ["P", 0.625, 0.125, 0.3132], ["P", 0.875, 0.375, 0.3132], ["P", 0.625, 0.625, 0.3132], ["P", 0.875, 0.875, 0.3132], ["In", 0.0, 0.0, 0.2684], ["In", 0.25, 0.25, 0.2684], ["In", 0.0, 0.5, 0.2684], ["In", 0.25, 0.75, 0.2684], ["In", 0.5, 0.0, 0.2684], ["In", 0.75, 0.25, 0.2684], ["In", 0.5, 0.5, 0.2684], ["In", 0.75, 0.75, 0.2684], ["P", 0.125, 0.375, 0.2237], ["P", 0.375, 0.125, 0.2237], ["P", 0.125, 0.875, 0.2237], ["P", 0.375, 0.625, 0.2237], ["P", 0.625, 0.375, 0.2237], ["P", 0.875, 0.125, 0.2237], ["P", 0.625, 0.875, 0.2237], ["P", 0.875, 0.625, 0.2237], ["In", 0.0, 0.25, 0.179], ["In", 0.25, 0.0, 0.179], ["In", 0.0, 0.75, 0.179], ["In", 0.25, 0.5, 0.179], ["In", 0.5, 0.25, 0.179], ["In", 0.75, 0.0, 0.179], ["In", 0.5, 0.75, 0.179], ["In", 0.75, 0.5, 0.179], ["P", 0.125, 0.125, 0.1342], ["P", 0.375, 0.375, 0.1342], ["P", 0.125, 0.625, 0.1342], ["P", 0.375, 0.875, 0.1342], ["P", 0.625, 0.125, 0.1342], ["P", 0.875, 0.375, 0.1342], ["P", 0.625, 0.625, 0.1342], ["P", 0.875, 0.875, 0.1342], ["In", 0.9954, 0.0058, 0.0886], ["In", 0.2415, 0.2573, 0.0865], ["In", 0.0066, 0.4944, 0.0878], ["In", 0.2473, 0.7521, 0.0895], ["In", 0.4939, 0.0081, 0.0893], ["In", 0.7495, 0.2535, 0.0862], ["In", 0.5095, 0.4938, 0.0893], ["In", 0.7445, 0.7506, 0.0906], ["P", 0.1237, 0.3798, 0.0354], ["P", 0.3691, 0.1318, 0.0415], ["P", 0.125, 0.88, 0.0463], ["P", 0.3857, 0.6271, 0.0483], ["P", 0.6233, 0.3776, 0.038], ["P", 0.8859, 0.1393, 0.0415], ["P", 0.6211, 0.8793, 0.0466], ["P", 0.8627, 0.6134, 0.0467], ["In", 0.0018, 0.2482, 0.9786], ["In", 0.2575, 0.9989, 0.9938], ["In", 0.9685, 0.7664, 0.0124], ["In", 0.2854, 0.4993, 0.9997], ["In", 0.4679, 0.2719, 0.9934], ["In", 0.7532, 0.0018, 0.0053], ["In", 0.4796, 0.7718, 0.0029], ["In", 0.7825, 0.4752, 0.993], ["Dy", 0.5472, 0.6582, 0.5373], ["O", 0.0579, 0.9158, 0.6796], ["Dy", 0.8319, 0.5438, 0.7438], ["O", 0.4738, 0.4959, 0.5708], ["O", 0.1262, 0.9612, 0.9497], ["O", 0.817, 0.8533, 0.7743], ["Al", 0.2984, 0.054, 0.5032], ["O", 0.6623, 0.0499, 0.9553], ["Al", 0.2575, 0.0051, 0.5883], ["O", 0.2864, 0.2044, 0.5134], ["O", 0.152, 0.7654, 0.4998], ["Dy", 0.7312, 0.5238, 0.8785], ["Dy", 0.1274, 0.5172, 0.6127], ["O", 0.1399, 0.6325, 0.5634], ["O", 0.5644, 0.2652, 0.9429], ["O", 0.6185, 0.7102, 0.6642], ["O", 0.3402, 0.5356, 0.8596], ["Dy", 0.6918, 0.3295, 0.6874], ["O", 0.5441, 0.0959, 0.8729], ["Dy", 0.0318, 0.1538, 0.6282], ["Dy", 0.3145, 0.1992, 0.7248], ["Al", 0.1005, 0.0223, 0.7128], ["Al", 0.9467, 0.6226, 0.9194], ["Al", 0.9761, 0.9659, 0.9468], ["Dy", 0.8554, 0.7953, 0.538], ["Al", 0.2909, 0.6598, 0.6623], ["Dy", 0.4331, 0.6709, 0.9034], ["Dy", 0.1168, 0.0723, 0.8026], ["Dy", 0.128, 0.5833, 0.7363], ["O", 0.5991, 0.1302, 0.5682], ["O", 0.493, 0.3128, 0.8227], ["O", 0.6365, 0.9225, 0.6093], ["Dy", 0.429, 0.1281, 0.8173], ["O", 0.0882, 0.1597, 0.6912], ["O", 0.6405, 0.6324, 0.7431], ["Al", 0.321, 0.6194, 0.8149], ["O", 0.4999, 0.4837, 0.6953], ["O", 0.8449, 0.8091, 0.6031], ["O", 0.9372, 0.9997, 0.8279], ["Dy", 0.8141, 0.4651, 0.53], ["O", 0.3175, 0.6295, 0.7161], ["O", 0.8642, 0.3417, 0.5741], ["O", 0.4525, 0.805, 0.5454], ["Dy", 0.8282, 0.0458, 0.7744], ["O", 0.1146, 0.5524, 0.4765], ["Al", 0.9219, 0.3868, 0.6205], ["O", 0.26, 0.7732, 0.8879], ["Al", 0.3117, 0.8654, 0.8516], ["O", 0.3105, 0.3875, 0.7433], ["Al", 0.5817, 0.6062, 0.7919], ["O", 0.9908, 0.4607, 0.722], ["O", 0.007, 0.997, 0.7526], ["O", 0.6958, 0.568, 0.5746], ["O", 0.3521, 0.6149, 0.5151], ["O", 0.0607, 0.3329, 0.6205], ["O", 0.9353, 0.5325, 0.6201], ["O", 0.7306, 0.5108, 0.6799], ["O", 0.4489, 0.0457, 0.4999], ["O", 0.6309, 0.1701, 0.4715], ["O", 0.2763, 0.5089, 0.6507], ["O", 0.1356, 0.2812, 0.9387], ["O", 0.772, 0.3609, 0.7466], ["Dy", 0.4964, 0.3594, 0.8919], ["Dy", 0.2174, 0.1455, 0.9036], ["Dy", 0.2116, 0.4342, 0.9081], ["O", 0.4025, 0.9876, 0.6008], ["O", 0.4084, 0.2566, 0.5823], ["Dy", 0.5537, 0.9507, 0.5517], ["Al", 0.5126, 0.0021, 0.736], ["O", 0.8622, 0.3825, 0.4731], ["Al", 0.9332, 0.0679, 0.8786], ["O", 0.5764, 0.7223, 0.8229], ["O", 0.437, 0.5589, 0.7823], ["O", 0.7807, 0.9304, 0.6753], ["Dy", 0.3119, 0.8339, 0.7435], ["O", 0.198, 0.5538, 0.7962], ["O", 0.6866, 0.5169, 0.8111], ["O", 0.4544, 0.8691, 0.8698], ["O", 0.1266, 0.3821, 0.8436], ["O", 0.8874, 0.6625, 0.87], ["Al", 0.0088, 0.2926, 0.8342], ["O", 0.2548, 0.9573, 0.5382], ["Dy", 0.0225, 0.5436, 0.8341], ["Dy", 0.69, 0.8146, 0.7226], ["O", 0.4854, 0.9535, 0.7915], ["Al", 0.7841, 0.9344, 0.6221], ["O", 0.0467, 0.1645, 0.8629], ["O", 0.6632, 0.0043, 0.7344], ["O", 0.5593, 0.5376, 0.8995], ["O", 0.6934, 0.1419, 0.8058], ["O", 0.2929, 0.8227, 0.6769], ["O", 0.0121, 0.7147, 0.954], ["O", 0.2825, 0.5992, 0.9456], ["Dy", 0.7425, 0.211, 0.5966], ["Dy", 0.1898, 0.7669, 0.9453], ["O", 0.8296, 0.146, 0.7171], ["O", 0.3649, 0.386, 0.9609], ["O", 0.4999, 0.8444, 0.7219], ["O", 0.2493, 0.4065, 0.5633], ["O", 0.3247, 0.839, 0.9841], ["Dy", 0.488, 0.1326, 0.6315], ["O", 0.3913, 0.2539, 0.6675], ["Dy", 0.507, 0.9802, 0.9252], ["Dy", 0.2982, 0.3732, 0.8129], ["Dy", 0.4129, 0.4024, 0.6335], ["O", 0.6186, 0.5946, 0.4794], ["O", 0.9011, 0.3989, 0.8349], ["Dy", 0.685, 0.3264, 0.8098], ["O", 0.1409, 0.765, 0.7426], ["O", 0.6819, 0.8005, 0.5152], ["O", 0.8924, 0.9061, 0.9853], ["Al", 0.1552, 0.8308, 0.6545], ["O", 0.8229, 0.5555, 0.9382], ["O", 0.4253, 0.395, 0.495], ["Dy", 0.9685, 0.8114, 0.7356], ["O", 0.9682, 0.6385, 0.7765], ["O", 0.2308, 0.0162, 0.7391], ["Dy", 0.2766, 0.7681, 0.5613], ["O", 0.3197, 0.7677, 0.8096], ["O", 0.6094, 0.3598, 0.6234], ["O", 0.9235, 0.628, 0.5209], ["O", 0.1375, 0.6804, 0.6551], ["O", 0.3174, 0.2846, 0.8787], ["Al", 0.732, 0.0633, 0.6916], ["O", 0.349, 0.0654, 0.9418], ["O", 0.4649, 0.1407, 0.7521], ["O", 0.2618, 0.199, 0.7937], ["O", 0.684, 0.9226, 0.8457], ["O", 0.0003, 0.2228, 0.7861], ["O", 0.6633, 0.1553, 0.6577], ["O", 0.9425, 0.1116, 0.9377], ["O", 0.1954, 0.1435, 0.5916], ["O", 0.2579, 0.0044, 0.8454], ["Dy", 0.9543, 0.281, 0.7251], ["O", 0.6865, 0.3442, 0.8779], ["Al", 0.2685, 0.2564, 0.5646], ["O", 0.6553, 0.3572, 0.5396], ["Al", 0.612, 0.4438, 0.5799], ["Al", 0.677, 0.0722, 0.8517], ["O", 0.9385, 0.9089, 0.5013], ["O", 0.3688, 0.7066, 0.6186], ["O", 0.9339, 0.9226, 0.898], ["Al", 0.073, 0.6413, 0.517], ["O", 0.5254, 0.7885, 0.9435], ["O", 0.859, 0.0655, 0.6093], ["Dy", 0.5162, 0.2357, 0.5219], ["Dy", 0.8512, 0.8371, 0.8439], ["Al", 0.6075, 0.5866, 0.6932], ["O", 0.1948, 0.0552, 0.4648], ["O", 0.4656, 0.0214, 0.683], ["Dy", 0.8037, 0.6524, 0.639], ["Al", 0.5507, 0.8653, 0.8284], ["O", 0.8476, 0.7035, 0.7017], ["O", 0.1757, 0.8961, 0.6077], ["O", 0.7943, 0.121, 0.8779], ["Dy", 0.7361, 0.2152, 0.9307], ["O", 0.8535, 0.2989, 0.6553], ["Dy", 0.4739, 0.85, 0.6512], ["Al", 0.3911, 0.5071, 0.7323], ["O", 0.845, 0.3262, 0.9684], ["O", 0.0622, 0.5451, 0.9004], ["Al", 0.3589, 0.4751, 0.5346]]}, "definitions": "The barrier for holes is the channel's valence edge less the insulator's, and that for electrons is the insulator's conduction edge less the channel's. By our own rule, the glass's valence edge passes over one filled level for every 20 anions, which in oxides usually puts it 0.2 to 0.7 eV under the highest, and with nitrogen can put it further. Its conduction edge passes over up to as many empty levels that are spread over fewer than ten atoms.", "run_times": ["r²SCAN and HSE06 on the channel's crystal in our DFT code (8 atoms): 28 s on 16 vCPUs (AMD EPYC).", "melt, quench and vibrations of the glass with PET-MAD, 6 runs (105 atoms): 849 to 992 s each on 4 vCPUs (Intel Xeon).", "r²SCAN relaxation of the glass in our DFT code, 6 runs (105 atoms): 105 to 225 s each on 16 vCPUs (AMD EPYC).", "levels of the glass in our DFT code, once with HSE06 and twice with dielectric-dependent PBE0, 6 runs (105 atoms): 198 to 584 s each on 16 vCPUs (AMD EPYC, Intel Xeon).", "melt and quench of the insulator on the channel with PET-MAD, 10 runs (250 atoms): 512 to 3,224 s each on 16 vCPUs (AMD EPYC, Intel Xeon).", "r²SCAN relaxation of the stack in our DFT code, 10 runs (250 atoms): 255 to 796 s each on 16 vCPUs (AMD EPYC, Intel Xeon)."]}